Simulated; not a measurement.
{"material": "Re(0001) on TaN(11−20) (ε-TaN structure)", "family": "metal films on conducting carbides and nitrides", "design": {"metal": "Re(0001)", "substrate": "epsilon-TaN(11-20)"}, "interface": "Re(0001) on TaN(11−20) (ε-TaN structure)", "metal_structure": "hcp", "model": "A clean film on a clean face, at 0 K. It is strained to a common cell with at least six of its atoms to a layer, and never to a smaller one or a multiple of that, even where the two lattices match, so it usually meets the face at many different sites. The work of adhesion is the work to part them, or twice the metal's surface energy if that is less. The contact angle follows from it by the Young–Dupré equation.", "method": "r²SCAN+rVV10 with PAW at 450 eV, in the DFT code. The learned potential PET-MAD searched for the face's reconstruction and the film's placing, and DFT relaxed the lowest that it found, with the ceramic's lower half held and the film's outer layers rigid. There is no dipole correction. Each material's crystal and surface energy, and an insulator's band edges, were calculated once beforehand, and aren't among this design's timed runs.", "check_against_measurements": {"summary": "The work of adhesion was compared with published wetting, mostly read at second hand (Samsonov 1980, Xiao 1996, Nicholas 1998, Frage 2002, and others). Nearly all is of liquid drops, whose works were divided by 0.78, the median ratio of the liquids' measured tensions to the calculated surface energies. Only six pairs on these crystals were scored, too few for a verdict. Changes between Ag, Cu, Co and Ni on TiN were 0.89 J/m² off, against 1.68 for predicting none. The one change of substrate was 2.7 J/m² off, against a single doubtful angle for Co on ZrN, so the least change is supported only for a change of metal. On TiN and TiC, Ag, Cu, Co and Sn came out 0.5 to 1.2 J/m² too high. Pairs that reacted in the laboratory or were disputed were left out, though some are allowed here, such as Co on TiC. The angle was not scored, and the height is unchecked. Those six are all on the rock salt structure. Two that were found later, Cu on Mo₂C and Ag on Ti₂SnC, were missed by 0.1 and 0.2 J/m². The second was calculated to wet fully, so its value is just twice silver's surface energy. The other structures are unchecked, as are films of Sb, Bi and compounds.", "properties": {"work of adhesion": {"bar": "missed, with an error in a change of 1.30 J/m² where at most 0.45 was allowed, on 4 independent changes where 8 were needed", "least_change_taken_as_resolved": "1.5 J/m²"}}}, "work_of_adhesion_J_per_m2": 3.13, "work_to_part_J_per_m2": 3.13, "work_to_part_before_sides_relax_J_per_m2": 3.7, "work_to_part_by_PET_MAD_J_per_m2": 2.65, "given_back_as_sides_relax_J_per_m2": {"film": 0.41, "ceramic": 0.16}, "contact_angle_degrees": 91, "metal_surface_energy_J_per_m2": 3.21, "ceramic_surface_energy_mean_of_both_faces_J_per_m2": 2.79, "first_layer_above_highest_ceramic_atom_angstrom": 1.92, "first_layer_to_nearest_ceramic_atom": {"Re–Ta": {"least_angstrom": 2.75, "mean_angstrom": 3.01, "film_atoms": 16, "film_atoms_near_the_least": 13, "near_means_within_angstrom": 0.35}, "Re–N": {"least_angstrom": 2.02, "mean_angstrom": 2.3, "film_atoms": 16, "film_atoms_near_the_least": 12, "near_means_within_angstrom": 0.35}}, "in_the_top_angstrom_of_a_cell_of_the_bare_face": "3 N and 3 Ta", "area_angstrom2": 104.4, "film_principal_strains": [0.0514, -0.054], "angle_as_laid_between_film_shortest_in_plane_bond_and_face_shortest_repeat_degrees": 23.8, "k_mesh": [3, 3, 1], "crystals": ["TaN is indexed in P-62m, with a = 5.189 Å, c = 2.904 Å, as DFT relaxed it. It started from the Crystallography Open Database's entry 2106407, which PET-MAD relaxed first."], "structure_relaxed_by_PET_MAD": {"cell_angstrom": [[-8.988, 2.904, 0.0], [0.0, -11.617, 0.0], [0.0, 0.0, 28.847]], "elements": ["Ta", "Ta", "Ta", "Ta", "Ta", "Ta", "Ta", "Ta", "Ta", "Ta", "Ta", "Ta", "N", "N", "N", "N", "N", "N", "N", "N", "N", "N", "N", "N", "Ta", "Ta", "Ta", "Ta", "Ta", "Ta", "Ta", "Ta", "Ta", "Ta", "Ta", "Ta", "N", "N", "N", "N", "N", "N", "N", "N", "N", "N", "N", "N", "Ta", "Ta", "Ta", "Ta", "Ta", "Ta", "Ta", "Ta", "Ta", "Ta", "Ta", "Ta", "N", "N", "N", "N", "N", "N", "N", "N", "N", "N", "N", "N", "Ta", "Ta", "Ta", "Ta", "Ta", "Ta", "Ta", "Ta", "Ta", "Ta", "Ta", "Ta", "N", "N", "N", "N", "N", "N", "N", "N", "N", "N", "N", "N", "Re", "Re", "Re", "Re", "Re", "Re", "Re", "Re", "Re", "Re", "Re", "Re", "Re", "Re", "Re", "Re", "Re", "Re", "Re", "Re", "Re", "Re", "Re", "Re", "Re", "Re", "Re", "Re", "Re", "Re", "Re", "Re", "Re", "Re", "Re", "Re", "Re", "Re", "Re", "Re", "Re", "Re", "Re", "Re", "Re", "Re", "Re", "Re", "Re", "Re", "Re", "Re", "Re", "Re", "Re", "Re", "Re", "Re", "Re", "Re", "Re", "Re", "Re", "Re"], "positions_angstrom": [[-2.825, -7.261, 6.363], [-2.825, -4.356, 6.363], [-2.825, -1.452, 6.363], [-2.825, -10.165, 6.363], [-0.002, -8.712, 6.491], [-0.002, -5.808, 6.491], [-0.002, -2.904, 6.491], [-0.002, 0.0, 6.491], [-6.167, -7.261, 6.363], [-6.167, -4.357, 6.363], [-6.167, -1.453, 6.363], [-6.167, 1.452, 6.363], [-4.496, -8.713, 6.464], [-4.496, -5.809, 6.464], [-4.496, -2.904, 6.464], [-4.496, -0.0, 6.464], [-7.264, -8.713, 5.5], [-7.264, -5.809, 5.5], [-7.264, -2.905, 5.5], [-7.264, -0.0, 5.5], [-1.728, -8.713, 5.5], [-1.728, -5.808, 5.5], [-1.728, -2.904, 5.5], [-1.728, 0.0, 5.5], [-7.449, -7.261, 8.846], [-7.449, -4.357, 8.846], [-7.449, -1.452, 8.846], [-7.449, 1.452, 8.846], [-4.494, -8.713, 8.682], [-4.494, -5.809, 8.682], [-4.494, -2.904, 8.682], [-4.494, -0.0, 8.682], [-1.54, -7.261, 8.845], [-1.54, -4.357, 8.845], [-1.54, -1.453, 8.845], [-1.54, -10.165, 8.845], [-0.0, -8.713, 9.249], [-0.0, -5.809, 9.249], [-0.0, -2.905, 9.249], [-0.0, -0.0, 9.249], [-2.729, -8.713, 9.819], [-2.729, -5.808, 9.819], [-2.729, -2.904, 9.819], [-2.729, -0.0, 9.819], [-6.259, -8.713, 9.819], [-6.259, -5.808, 9.819], [-6.259, -2.904, 9.819], [-6.259, 0.0, 9.819], [-2.996, -7.261, 11.403], [-2.993, -4.353, 11.39], [-2.993, -1.451, 11.409], [-3.003, -10.162, 11.41], [-0.017, -8.703, 11.331], [0.002, -5.818, 11.332], [0.004, -2.897, 11.329], [-0.021, -0.007, 11.33], [-6.008, -7.259, 11.39], [-6.006, -4.353, 11.404], [-5.994, -1.453, 11.41], [-6.006, 1.455, 11.404], [-4.507, -8.712, 12.251], [-4.5, -5.809, 12.195], [-4.493, -2.906, 12.256], [-4.497, -0.001, 12.261], [-7.284, -8.703, 12.344], [-7.28, -5.807, 12.336], [-7.263, -2.906, 12.381], [-7.253, -0.008, 12.361], [-1.737, -8.714, 12.378], [-1.724, -5.808, 12.334], [-1.718, -2.908, 12.346], [-1.745, 0.008, 12.369], [-7.485, -7.267, 13.932], [-7.477, -4.37, 13.939], [-7.498, -1.444, 13.938], [-7.477, 1.463, 13.934], [-4.518, -7.261, 13.98], [-4.489, -4.351, 13.985], [-4.478, -1.449, 14.0], [-4.514, 1.46, 13.993], [-1.532, -7.245, 13.927], [-1.524, -4.345, 13.934], [-1.512, -1.458, 13.942], [-1.506, -10.165, 13.943], [-0.001, -8.741, 14.582], [-0.019, -5.776, 14.568], [0.062, -2.859, 14.537], [-0.075, -0.037, 14.572], [-3.063, -8.729, 14.77], [-3.039, -5.785, 14.539], [-2.956, -2.905, 14.661], [-3.046, 0.031, 14.779], [-6.052, -8.706, 14.67], [-5.966, -5.828, 14.536], [-5.953, -2.879, 14.795], [-5.959, -0.025, 14.773], [-15.33, 1.415, 16.442], [-11.05, -0.109, 16.602], [-9.278, -2.176, 16.56], [-7.529, -3.996, 16.952], [-13.776, -0.6, 16.778], [-12.107, -2.672, 16.574], [-10.414, -4.625, 16.928], [-8.715, -6.482, 16.589], [-6.965, -8.552, 16.615], [-14.927, -3.11, 16.566], [-13.152, -5.154, 16.814], [-11.687, -7.216, 16.421], [-9.689, -9.01, 16.71], [-8.358, 0.367, 16.603], [-14.49, -7.77, 16.713], [-12.551, 1.997, 16.779], [-7.981, -1.124, 18.705], [-12.449, 0.352, 18.89], [-10.814, -1.664, 18.762], [-9.151, -3.624, 18.941], [-15.236, -0.136, 18.942], [-13.64, -2.21, 18.803], [-11.974, -4.178, 18.907], [-10.266, -6.241, 18.873], [-8.54, -8.164, 18.88], [-7.445, -5.665, 18.869], [-14.765, -4.736, 18.832], [-13.053, -6.756, 18.862], [-11.338, -8.705, 18.877], [-9.684, 0.887, 18.824], [-6.926, -10.178, 18.838], [-14.18, 2.354, 18.826], [-15.474, 1.353, 21.122], [-10.981, -0.099, 21.122], [-9.295, -2.096, 21.122], [-7.61, -4.092, 21.122], [-13.789, -0.644, 21.122], [-12.104, -2.64, 21.122], [-10.419, -4.637, 21.122], [-8.734, -6.634, 21.122], [-7.048, -8.63, 21.122], [-14.913, -3.185, 21.122], [-13.228, -5.181, 21.122], [-11.542, -7.178, 21.122], [-9.857, -9.175, 21.122], [-8.172, 0.446, 21.122], [-14.351, -7.723, 21.122], [-12.666, 1.898, 21.122], [-7.985, -1.067, 23.347], [-12.478, 0.385, 23.347], [-10.793, -1.612, 23.347], [-9.108, -3.608, 23.347], [-15.287, -0.16, 23.347], [-13.602, -2.156, 23.347], [-11.917, -4.153, 23.347], [-10.232, -6.15, 23.347], [-8.546, -8.146, 23.347], [-7.423, -5.605, 23.347], [-14.725, -4.697, 23.347], [-13.04, -6.694, 23.347], [-11.355, -8.691, 23.347], [-9.67, 0.93, 23.347], [-6.861, -10.143, 23.347], [-14.164, 2.382, 23.347]]}, "structure_relaxed_by_DFT": {"cell_angstrom": [[-8.988, 2.904, 0.0], [0.0, -11.617, 0.0], [0.0, 0.0, 28.847]], "elements": ["Ta", "Ta", "Ta", "Ta", "Ta", "Ta", "Ta", "Ta", "Ta", "Ta", "Ta", "Ta", "N", "N", "N", "N", "N", "N", "N", "N", "N", "N", "N", "N", "Ta", "Ta", "Ta", "Ta", "Ta", "Ta", "Ta", "Ta", "Ta", "Ta", "Ta", "Ta", "N", "N", "N", "N", "N", "N", "N", "N", "N", "N", "N", "N", "Ta", "Ta", "Ta", "Ta", "Ta", "Ta", "Ta", "Ta", "Ta", "Ta", "Ta", "Ta", "N", "N", "N", "N", "N", "N", "N", "N", "N", "N", "N", "N", "Ta", "Ta", "Ta", "Ta", "Ta", "Ta", "Ta", "Ta", "Ta", "Ta", "Ta", "Ta", "N", "N", "N", "N", "N", "N", "N", "N", "N", "N", "N", "N", "Re", "Re", "Re", "Re", "Re", "Re", "Re", "Re", "Re", "Re", "Re", "Re", "Re", "Re", "Re", "Re", "Re", "Re", "Re", "Re", "Re", "Re", "Re", "Re", "Re", "Re", "Re", "Re", "Re", "Re", "Re", "Re", "Re", "Re", "Re", "Re", "Re", "Re", "Re", "Re", "Re", "Re", "Re", "Re", "Re", "Re", "Re", "Re", "Re", "Re", "Re", "Re", "Re", "Re", "Re", "Re", "Re", "Re", "Re", "Re", "Re", "Re", "Re", "Re"], "positions_angstrom": [[-2.825, -7.261, 6.363], [-2.825, -4.356, 6.363], [-2.825, -1.452, 6.363], [-2.825, -10.165, 6.363], [-0.002, -8.712, 6.491], [-0.002, -5.808, 6.491], [-0.002, -2.904, 6.491], [-0.002, 0.0, 6.491], [-6.167, -7.261, 6.363], [-6.167, -4.357, 6.363], [-6.167, -1.453, 6.363], [-6.167, 1.452, 6.363], [-4.496, -8.713, 6.464], [-4.496, -5.809, 6.464], [-4.496, -2.904, 6.464], [-4.496, -0.0, 6.464], [-7.264, -8.713, 5.5], [-7.264, -5.809, 5.5], [-7.264, -2.905, 5.5], [-7.264, -0.0, 5.5], [-1.728, -8.713, 5.5], [-1.728, -5.808, 5.5], [-1.728, -2.904, 5.5], [-1.728, 0.0, 5.5], [-7.449, -7.261, 8.846], [-7.449, -4.357, 8.846], [-7.449, -1.452, 8.846], [-7.449, 1.452, 8.846], [-4.494, -8.713, 8.682], [-4.494, -5.809, 8.682], [-4.494, -2.904, 8.682], [-4.494, -0.0, 8.682], [-1.54, -7.261, 8.845], [-1.54, -4.357, 8.845], [-1.54, -1.453, 8.845], [-1.54, -10.165, 8.845], [-0.0, -8.713, 9.249], [-0.0, -5.809, 9.249], [-0.0, -2.905, 9.249], [-0.0, -0.0, 9.249], [-2.729, -8.713, 9.819], [-2.729, -5.808, 9.819], [-2.729, -2.904, 9.819], [-2.729, 0.0, 9.819], [-6.259, -8.713, 9.819], [-6.259, -5.808, 9.819], [-6.259, -2.904, 9.819], [-6.259, 0.0, 9.819], [-3.003, -7.263, 11.399], [-3.007, -4.356, 11.39], [-3.003, -1.45, 11.402], [-3.003, -10.164, 11.406], [-0.011, -8.71, 11.324], [0.0, -5.815, 11.325], [0.001, -2.9, 11.32], [-0.013, -0.005, 11.32], [-5.991, -7.262, 11.392], [-5.994, -4.355, 11.404], [-5.99, -1.456, 11.407], [-5.991, 1.448, 11.398], [-4.504, -8.715, 12.236], [-4.5, -5.809, 12.191], [-4.495, -2.9, 12.241], [-4.498, -0.003, 12.252], [-7.261, -8.72, 12.33], [-7.261, -5.804, 12.333], [-7.255, -2.913, 12.368], [-7.244, 0.001, 12.346], [-1.744, -8.708, 12.366], [-1.74, -5.815, 12.332], [-1.737, -2.899, 12.334], [-1.755, -0.003, 12.352], [-7.495, -7.275, 13.897], [-7.464, -4.379, 13.952], [-7.503, -1.446, 13.916], [-7.474, 1.455, 13.915], [-4.531, -7.258, 13.96], [-4.488, -4.361, 13.972], [-4.5, -1.453, 13.991], [-4.506, 1.457, 13.976], [-1.535, -7.25, 13.94], [-1.532, -4.352, 13.9], [-1.509, -1.459, 13.926], [-1.507, -10.174, 13.921], [0.016, -8.744, 14.545], [-0.024, -5.776, 14.549], [0.055, -2.853, 14.517], [-0.075, -0.045, 14.527], [-3.039, -8.723, 14.721], [-3.025, -5.787, 14.545], [-2.934, -2.914, 14.638], [-3.031, 0.03, 14.739], [-6.07, -8.692, 14.649], [-5.974, -5.827, 14.545], [-5.964, -2.884, 14.721], [-5.976, -0.021, 14.721], [-15.316, 1.404, 16.408], [-11.063, -0.108, 16.568], [-9.275, -2.159, 16.527], [-7.563, -3.967, 16.939], [-13.75, -0.574, 16.816], [-12.095, -2.658, 16.556], [-10.423, -4.633, 16.899], [-8.671, -6.463, 16.546], [-6.911, -8.517, 16.59], [-14.878, -3.058, 16.564], [-13.164, -5.174, 16.806], [-11.697, -7.206, 16.392], [-9.665, -8.973, 16.7], [-8.336, 0.369, 16.639], [-14.511, -7.801, 16.726], [-12.51, 2.015, 16.789], [-7.991, -1.147, 18.693], [-12.424, 0.328, 18.867], [-10.808, -1.684, 18.747], [-9.18, -3.664, 18.915], [-15.258, -0.167, 18.896], [-13.613, -2.214, 18.801], [-11.988, -4.209, 18.868], [-10.261, -6.264, 18.809], [-8.532, -8.186, 18.828], [-7.438, -5.67, 18.833], [-14.765, -4.734, 18.803], [-13.09, -6.795, 18.818], [-11.34, -8.701, 18.842], [-9.676, 0.878, 18.79], [-6.915, -10.193, 18.83], [-14.184, 2.309, 18.796], [-15.443, 1.384, 21.094], [-10.949, -0.068, 21.094], [-9.264, -2.065, 21.094], [-7.579, -4.061, 21.094], [-13.758, -0.613, 21.094], [-12.073, -2.609, 21.094], [-10.388, -4.606, 21.094], [-8.702, -6.603, 21.094], [-7.017, -8.599, 21.094], [-14.881, -3.154, 21.094], [-13.196, -5.151, 21.094], [-11.511, -7.147, 21.094], [-9.826, -9.144, 21.094], [-8.141, 0.476, 21.094], [-14.32, -7.692, 21.094], [-12.634, 1.928, 21.094], [-7.953, -1.036, 23.319], [-12.447, 0.416, 23.319], [-10.762, -1.581, 23.319], [-9.077, -3.578, 23.319], [-15.256, -0.129, 23.319], [-13.571, -2.125, 23.319], [-11.886, -4.122, 23.319], [-10.2, -6.119, 23.319], [-8.515, -8.116, 23.319], [-7.392, -5.574, 23.319], [-14.694, -4.667, 23.319], [-13.009, -6.663, 23.319], [-11.324, -8.66, 23.319], [-9.639, 0.96, 23.319], [-6.83, -10.112, 23.319], [-14.132, 2.412, 23.319]]}, "run_times": ["search of a film's placings with PET-MAD (160 atoms): 142 s on 16 vCPUs (AMD EPYC).", "r²SCAN+rVV10 relaxation of a slab, 5 runs (64 to 160 atoms): 52 to 985 s each on 16 vCPUs (AMD EPYC, Intel Xeon)."]}